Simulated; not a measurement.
{"material": "amorphous Ge₅₀Te₅₀", "family": "selector and phase-change alloys", "design": {"base": "Ge", "second": "Te", "second_percent": 50, "third": null, "third_percent": 0, "fourth": null, "fourth_percent": 0}, "nominal_atomic_percent": {"Ge": 50.0, "Te": 50.0}, "method": "One cell of this glass, which learned potentials quenched from the melt and DFT then relaxed. One cell's values scatter about the glass's. The melts were cooled under a load, which was chosen to bring six trial glasses near their measured densities. So fast a quench leaves more disorder than a real glass has, and the composition may really crystallise or unmix. The cells were relaxed in r²SCAN+rVV10 at one k-point, without spin, first by VASP and then more tightly by our DFT code, which moved this cell's atoms by up to 0.56 Å. The density, the neighbours, the spectrum and HSE06's levels are our DFT code's, of the cells as it left them. The moduli, the formation energy and any dielectric constant are VASP's, of the cells as VASP had left them. A cell counts as relaxed if no force is over 0.15 eV/Å. A learned potential proposes how the ions follow a strain or a field, and directions in which it slides are pinned. That can leave one cell's modulus a fifth too high. The moduli are Voigt's averages, an upper bound. Neighbours are counted within 0.4 Å of the sum of their covalent radii but not across four-membered rings, and their means are over the atoms. The mean bond length averages each kind of bond's median. The formation energy is from the elements' crystals and molecules, whose runs had their own cutoff and k-meshes, with no correction. The electrons' responses are plain r²SCAN's. The spectrum is our DFT code's, of independent electrons on a 2×2×2 mesh, with the empty bands raised by HSE06's shift. Tauc's line is fitted where α is 100,000 to 400,000 per cm. The index is at 1550 nm, from that spectrum alone. The index leaves out the defects' absorption, below the Tauc gap or under 0.25 eV in r²SCAN. A nearly gapless cell's index can be a fifth from the others'. In plain r²SCAN this cell's gap is 0.42 eV at Γ, but 0.09 eV on the spectrum's mesh, so a gap at Γ overstates its band gap.", "check_against_measurements": {"summary": "Against measurements on chalcogenide films and glasses, this method's mean error, and its root-mean-square error in a change, were: density 3% low and 4% (32 cases, and 1 with no value); Young's modulus 14% low and 20% (32 cases); index 7% high and 11% (18 cases); dielectric constant κ 4% high and 24% (8 cases, and 2 with no value); Tauc gap 22% low and 29% (27 cases). Over amorphous materials of all sorts, they were 1% high and 2% for 50 bond lengths, and 1% high and 13% for 53 coordination numbers. Between like materials the Tauc gap did no better than predicting no change. There were too few cases to judge dielectric constant κ. No formation energy or thermal conductivity was compared. The check didn't have our DFT code's relaxation, spectra and levels, so the errors with those are untested.", "properties": {"density": {"bar": "met", "least_change_taken_as_resolved": "10%"}, "Young's modulus": {"bar": "missed, with an error in a change of 20%, against a bar of 13% and 44% for predicting no change", "least_change_taken_as_resolved": "22%"}, "refractive index": {"bar": "missed, with an error in a change of 11%, against a bar of 3.5% and 22% for predicting no change", "least_change_taken_as_resolved": "13%"}, "mean bond length": {"bar": "missed, with an error in a change of 2.7% among films, against a bar of 2% and 22% for predicting no change", "least_change_taken_as_resolved": "4%"}, "mean coordination number": {"bar": "missed, with an error in a change of 13% (15% among films), against a bar of 10% and 69% for predicting no change", "least_change_taken_as_resolved": "17%"}}, "failed": {"Tauc gap, between like materials": "an error in a change of 29%, against a bar of 9% and 24% for predicting no change"}}, "atoms_in_the_cell": {"Ge": 50, "Te": 50}, "density_g_per_cm3": 5.616, "youngs_modulus_gpa": null, "mean_coordination": 3.02, "mean_bond_length_angstrom": 2.708, "formation_energy_ev_per_atom": 0.065, "refractive_index": 4.952, "bulk_modulus_gpa": null, "shear_modulus_gpa": null, "hse06_gap_between_levels_at_gamma_ev": 0.591, "failures": ["It gave no response to a field. As VASP had left it, its gap in r²SCAN is under 0.25 eV, which is too narrow for a finite field."], "structure_from_the_learned_potential": {"cubic_cell_side_angstrom": 14.217, "positions_angstrom": {"Ge": [[8.319, 14.103, 13.803], [7.156, 8.672, 9.554], [7.108, 12.659, 1.458], [7.491, 4.868, 11.417], [3.639, 9.071, 12.021], [3.096, 3.062, 7.854], [9.854, 6.517, 2.863], [6.187, 7.194, 0.424], [9.127, 3.214, 10.509], [7.117, 3.382, 6.967], [2.272, 12.077, 14.076], [3.026, 13.758, 5.754], [4.399, 4.175, 13.328], [5.089, 11.603, 2.544], [11.254, 0.662, 11.784], [1.585, 7.556, 11.72], [0.859, 0.039, 8.637], [3.254, 11.284, 5.768], [13.332, 6.982, 0.83], [12.349, 12.399, 12.15], [0.381, 8.944, 6.249], [0.489, 8.972, 8.824], [6.322, 5.875, 4.405], [4.237, 11.901, 9.749], [10.149, 0.687, 7.685], [0.594, 0.25, 5.17], [3.544, 0.87, 11.939], [6.08, 8.93, 5.879], [11.699, 12.38, 5.542], [1.804, 9.836, 4.274], [13.573, 8.742, 11.855], [9.204, 6.389, 7.544], [0.424, 6.396, 6.287], [5.128, 0.788, 5.009], [13.589, 4.275, 3.427], [5.196, 9.113, 1.928], [1.332, 14.119, 11.198], [5.619, 10.986, 11.956], [12.776, 3.469, 9.57], [10.731, 6.8, 5.358], [13.286, 9.582, 2.194], [7.719, 11.919, 8.193], [0.435, 3.394, 13.381], [1.276, 5.878, 9.917], [7.37, 3.375, 1.774], [9.77, 8.523, 13.536], [5.811, 1.34, 10.77], [8.761, 0.859, 4.045], [10.822, 13.006, 1.841], [2.765, 3.479, 2.984]], "Te": [[1.464, 5.953, 13.891], [4.345, 3.311, 5.42], [1.834, 11.535, 10.913], [6.524, 6.314, 7.156], [10.648, 9.043, 1.864], [8.413, 9.499, 7.218], [0.331, 1.964, 2.857], [10.107, 1.239, 1.222], [2.803, 12.854, 2.582], [10.184, 11.953, 13.75], [1.44, 5.866, 3.597], [12.442, 4.739, 5.77], [7.566, 8.162, 3.612], [3.922, 9.922, 7.977], [8.453, 4.096, 4.217], [13.938, 0.179, 13.282], [7.316, 0.61, 6.547], [2.933, 9.437, 0.342], [9.755, 3.706, 7.958], [12.394, 0.786, 9.326], [10.397, 12.25, 8.111], [9.231, 7.025, 10.136], [3.739, 7.985, 4.245], [8.648, 6.096, 0.064], [13.17, 12.436, 2.734], [2.762, 2.142, 14.198], [5.424, 7.112, 12.066], [0.581, 2.268, 7.006], [8.698, 0.615, 10.463], [2.739, 5.873, 7.703], [8.921, 12.245, 3.528], [5.973, 1.086, 2.512], [4.827, 13.163, 13.349], [12.423, 9.994, 9.896], [5.073, 4.971, 1.649], [13.223, 6.564, 8.856], [8.068, 11.029, 10.792], [11.413, 0.904, 5.239], [3.779, 0.02, 8.324], [11.361, 3.407, 11.972], [5.738, 3.699, 9.496], [7.119, 10.187, 0.045], [12.128, 9.104, 5.358], [6.619, 2.58, 13.067], [5.831, 11.628, 5.051], [14.188, 12.233, 6.93], [11.91, 4.782, 1.536], [11.972, 6.905, 12.733], [1.116, 3.31, 10.691], [13.736, 10.546, 13.772]]}}, "structure_relaxed_by_dft": {"cubic_cell_side_angstrom": 14.358, "positions_angstrom": {"Ge": [[8.45, 14.199, 13.934], [7.273, 8.701, 9.591], [7.371, 12.61, 1.414], [7.416, 4.721, 11.645], [3.898, 9.182, 12.086], [3.059, 3.104, 7.891], [9.961, 6.66, 2.823], [6.235, 7.083, 0.37], [9.15, 3.219, 10.581], [7.164, 3.41, 7.003], [2.247, 11.928, 14.15], [3.106, 13.992, 5.883], [4.417, 3.999, 13.566], [5.33, 11.597, 2.572], [11.265, 0.609, 11.563], [1.639, 8.581, 10.868], [0.815, 0.037, 8.678], [3.278, 11.497, 5.784], [13.58, 6.78, 0.603], [12.466, 12.885, 12.332], [0.404, 9.123, 6.353], [0.0, 8.92, 8.863], [6.395, 6.031, 4.544], [3.928, 12.006, 9.601], [10.204, 0.635, 7.693], [0.638, 0.241, 5.218], [3.51, 0.756, 12.235], [6.143, 9.062, 5.939], [11.883, 12.486, 5.394], [1.824, 10.262, 4.109], [13.869, 9.023, 12.17], [9.387, 6.409, 7.777], [0.592, 6.564, 6.173], [5.112, 0.956, 5.013], [13.673, 4.436, 3.531], [5.607, 9.165, 1.79], [1.207, 0.119, 11.435], [5.366, 11.285, 11.483], [13.003, 3.499, 9.722], [10.799, 6.94, 5.538], [13.703, 8.838, 2.091], [7.841, 12.132, 8.447], [0.492, 3.354, 13.725], [1.31, 6.045, 10.178], [7.302, 3.262, 1.974], [10.03, 8.747, 13.839], [5.691, 1.318, 11.046], [8.864, 0.79, 4.079], [11.001, 13.216, 1.853], [2.696, 3.561, 3.032]], "Te": [[1.541, 5.832, 14.174], [4.271, 3.44, 5.425], [1.625, 11.754, 10.904], [6.727, 6.373, 7.335], [11.018, 9.116, 2.014], [8.437, 9.722, 7.297], [0.304, 2.126, 2.905], [10.245, 1.259, 1.104], [2.832, 12.511, 2.528], [10.428, 12.099, 13.913], [1.431, 6.066, 3.583], [12.692, 4.984, 5.989], [7.674, 8.325, 3.686], [3.816, 9.998, 7.929], [8.425, 4.223, 4.335], [14.171, 14.353, 13.761], [7.374, 0.643, 6.474], [3.216, 9.364, 0.219], [9.783, 3.707, 8.01], [12.499, 0.874, 9.208], [10.531, 12.386, 8.245], [9.337, 7.107, 10.359], [3.716, 8.321, 3.897], [8.808, 6.307, 0.149], [13.269, 12.61, 2.871], [2.81, 2.017, 0.166], [5.421, 7.039, 12.175], [0.595, 2.326, 7.011], [8.765, 0.585, 10.651], [2.666, 5.856, 7.785], [9.104, 12.355, 3.542], [5.674, 1.072, 2.482], [4.896, 13.069, 13.387], [12.601, 10.316, 10.246], [5.087, 5.011, 1.684], [13.264, 6.513, 9.104], [8.006, 11.067, 10.976], [11.422, 0.903, 5.254], [3.885, 0.046, 8.42], [11.47, 3.269, 12.038], [5.72, 3.685, 9.716], [7.473, 10.273, 0.111], [12.166, 9.187, 5.792], [6.687, 2.462, 13.322], [5.856, 11.751, 5.109], [14.306, 12.366, 6.854], [12.002, 4.851, 1.563], [12.195, 7.063, 12.757], [1.144, 3.301, 10.955], [13.921, 10.519, 14.325]]}}, "structure_as_vasp_had_left_it": {"cubic_cell_side_angstrom": 14.368, "positions_angstrom": {"Ge": [[8.419, 14.287, 13.874], [7.308, 8.8, 9.642], [7.189, 12.767, 1.372], [7.433, 4.802, 11.64], [3.847, 9.171, 12.174], [3.097, 3.076, 7.983], [10.002, 6.71, 2.812], [6.224, 7.103, 0.477], [9.115, 3.241, 10.523], [7.22, 3.439, 6.886], [2.266, 11.95, 14.202], [3.151, 13.945, 5.985], [4.374, 4.05, 13.596], [5.253, 11.654, 2.642], [11.186, 0.572, 11.489], [1.607, 8.385, 10.917], [0.938, 14.277, 8.689], [3.31, 11.449, 5.928], [13.564, 6.848, 0.557], [12.365, 12.848, 12.254], [0.455, 9.073, 6.381], [0.073, 8.829, 8.876], [6.417, 6.068, 4.5], [4.273, 11.983, 9.854], [10.249, 0.675, 7.653], [0.73, 0.201, 5.248], [3.485, 0.831, 12.266], [6.172, 9.068, 5.983], [11.864, 12.484, 5.252], [1.871, 10.162, 4.273], [13.834, 9.032, 12.089], [9.388, 6.455, 7.752], [0.697, 6.55, 6.064], [5.106, 0.932, 5.065], [13.69, 4.446, 3.488], [5.519, 9.203, 1.85], [1.278, 0.009, 11.38], [5.699, 11.197, 11.934], [12.987, 3.425, 9.687], [10.863, 6.943, 5.511], [13.695, 8.927, 2.024], [7.866, 12.163, 8.46], [0.4, 3.434, 13.682], [1.194, 5.956, 10.124], [7.246, 3.185, 2.004], [9.999, 8.727, 13.772], [5.654, 1.434, 11.065], [8.88, 0.81, 4.037], [10.953, 13.238, 1.786], [2.729, 3.44, 3.08]], "Te": [[1.51, 5.898, 14.104], [4.295, 3.425, 5.504], [1.854, 11.68, 11.045], [6.702, 6.42, 7.306], [10.997, 9.159, 1.94], [8.481, 9.739, 7.332], [0.268, 2.095, 2.962], [10.242, 1.295, 1.05], [2.746, 12.532, 2.64], [10.346, 12.101, 13.889], [1.5, 6.029, 3.512], [12.802, 5.007, 6.002], [7.738, 8.361, 3.702], [4.002, 10.004, 8.073], [8.454, 4.22, 4.332], [14.089, 0.039, 13.583], [7.411, 0.667, 6.46], [3.131, 9.363, 0.331], [9.819, 3.745, 7.959], [12.532, 0.783, 9.191], [10.537, 12.409, 8.116], [9.279, 7.068, 10.377], [3.809, 8.226, 4.169], [8.791, 6.309, 0.194], [13.251, 12.644, 2.753], [2.689, 2.08, 0.158], [5.427, 7.026, 12.312], [0.632, 2.236, 7.099], [8.686, 0.596, 10.579], [2.647, 5.836, 7.812], [9.046, 12.38, 3.464], [5.474, 1.079, 2.494], [4.866, 13.237, 13.534], [12.696, 10.37, 10.115], [5.068, 5.0, 1.738], [13.174, 6.465, 9.048], [8.277, 11.114, 10.945], [11.425, 0.916, 5.191], [3.931, 0.006, 8.52], [11.446, 3.214, 11.998], [5.684, 3.792, 9.738], [7.266, 10.361, 0.011], [12.252, 9.178, 5.685], [6.671, 2.524, 13.358], [5.859, 11.776, 5.16], [14.267, 12.342, 6.733], [12.023, 4.879, 1.5], [12.122, 7.103, 12.726], [1.112, 3.293, 10.952], [13.902, 10.56, 14.223]]}}, "notes_on_the_results": {"why_null": "Values of youngs_modulus_gpa, bulk_modulus_gpa and shear_modulus_gpa that aren't known to be sound are left out."}, "run_times": ["melt and quench on a learned NEP in LAMMPS, and an anneal on PET-MAD-S 1.6, 6 runs (100 atoms): 728 to 1,445 s each on 4 vCPUs (AMD EPYC, Intel Xeon).", "r²SCAN+rVV10 relaxation in our DFT code, 6 runs (100 atoms): 80 to 363 s each on 8 vCPUs (Intel Xeon).", "r²SCAN optical spectrum and HSE06 levels in our DFT code, 6 runs (100 atoms): 109 to 497 s each on 16 vCPUs (AMD EPYC, Intel Xeon)."]}